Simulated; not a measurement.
{"formula": "La3Ni2O7", "space_group": "Cmcm", "property": "vacancy", "of": {"defect": "O vacancy", "site": ["O", "4c", 0, 0.6855, 0.25], "charge": 0}, "method": {"name": "r²SCAN+U (U = 2.4 eV on Ni) supercell, relaxed in a fixed cell", "program": "dft"}, "notes": ["It is in a ferromagnetic supercell of 96 atoms that repeats every 11.1 Å.", "The crystal is a metal, so the vacancy's electrons weren't started on chosen atoms, where a U might hold them.", "With a U, the energy of elemental O has a shift that is fitted to measured formation enthalpies.", "In the compound the chemical potential of O is at most its element's, and wherever it is lower, the vacancy costs less by as much.", "An element's sites are numbered in the order in which the structure lists them.", "The remaining notes are on the crystal's structure and ground state.", "r²SCAN+U can choose the wrong magnetic order, or give one to a crystal that really has none."], "caution": "The crystal's structure or ground state is in some doubt; see the notes after the results.", "values": {"formation_energy_with_its_atom_put_in_its_element_eV": 2.04, "the_same_with_no_atom_moved_eV": 3.52, "element_as": "O₂'s fitted energy", "change_of_net_moment_muB": 2.0}, "structure": {"cell": {"a": 20.244, "b": 5.532, "c": 5.431}, "sites": [["La", "4c", 0, 0.2513, 0.25], ["La", "8g", 0.1796, 0.239, 0.25], ["Ni", "8g", 0.0973, 0.748, 0.25], ["O", "4c", 0, 0.6855, 0.25], ["O", "8e", 0.0871, 0, 0], ["O", "8e", 0.3915, 0, 0], ["O", "8g", 0.2038, 0.7969, 0.25]], "relaxed_in": "r²SCAN+U (U = 2.4 eV on Ni)", "starting_structure": "a measured one from the Crystallography Open Database"}, "ground_state": {"method": "r²SCAN+U", "program": "dft", "energy_above_hull_meV_per_atom": 5, "magnetic_order": "ferromagnetic", "kind_of_order_is_decided_in_this_method": false}, "notes_on_the_results": {"notes": ["Of the sites that DFT relaxed, the cheapest is O1.", "Relaxing moves the nearest atoms: 2 Ni by 0.04 Å outwards on average.", "A learned potential (PET-OMat) gave DFT its first guesses, and found no other low minimum by pushing the atoms around this vacancy. From the undistorted crystal, DFT reached the same energy. Also relaxed: O3, 0.61 eV higher (its largest move is O's 0.22 Å); O2, 0.88 eV higher (its largest move is O's 0.38 Å). That comparison is only on the relaxation's coarser k-points. A further site was relaxed only with that potential, which puts O4 higher, though it can misrank them.", "The remaining notes are on the crystal's structure and ground state.", "The magnetic order is undecided, since the lowest states are too close to rank with confidence.", "The ground state's Fermi level lies about 1.4 eV below a gap of about 0.6 eV, with 2 holes between them for every 24 atoms.", "The crystal comes out as a metal with its U, which suits insulators: a U favours moments, and an order of charges or orbitals that would open a gap can be missed."]}, "run_times": {"this_property": ["The learned potential PET-OMat, relaxations of a supercell with a vacancy (95 atoms, 4 defect positions): 94 s on 16 vCPUs (AMD EPYC).", "r²SCAN+U relaxation in a fixed cell, 6 runs (16 k-points, spin-polarised): from 4.9 min (95 atoms, 5 steps) to 7.9 min (95 atoms, 9 steps) on 16 vCPUs (AMD EPYC), summing to 37 min.", "r²SCAN+U single point, 5 runs (spin-polarised): from 51 s (24 atoms, 64 k-points) to 5.7 min (24 atoms, 540 k-points) on 16 vCPUs (AMD EPYC), summing to 16 min.", "r²SCAN+U single point (95 atoms, 135 k-points, spin-polarised): 10 min on 32 vCPUs (AMD EPYC).", "Together these used 20 vCPU-hours.", "Its runs, timed or not, include those on the perfect crystal, but not any shared ones behind its element's energy."]}}